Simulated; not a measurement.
{"formula": "Ti3IrN", "space_group": "Imma", "property": "relaxed structure and formation energy", "method": {"name": "r²SCAN", "program": "dft", "known_error": "On compounds other than oxides and halides in our tests, it missed measured formation enthalpies by 0.06 eV per atom and volumes by 1.6% on average. Its competing phases and elements may have used any of our builds. Put on one zero, their energies agreed within 0.13 meV per atom in nine of ten, but about one magnetic run in fifty ended in another state."}, "notes": ["A learned potential took the relaxation's first steps, and DFT finished it. No distortion of lower symmetry was looked for, except any that an order of spins or orbitals brings, so the crystal may be unstable against one.", "The values with spin–orbit coupling rest on a further run, with no atom moved. All the others leave it out.", "The hull is built from a list of measured and predicted phases of these elements, in the same method. Most of those were relaxed by a learned potential and then loosely by DFT, which in a few left the potential's cell as it was.", "In our tests the cohesive energies of 22 transition metals missed by 0.4 eV per atom on average, and a compound carries its elements' errors in proportion.", "The states at the Fermi level are averaged over about 0.1 eV.", "A label such as Ti1 counts that element's sites, in the structure's order.", "The formation energy is relative to ω-Ti (lower in r²SCAN than its usual form), fcc Ir and N₂ molecules.", "Our list of phases has no other structure of this formula, so none was compared."], "structure": {"cell": {"a": 5.773, "b": 8.095, "c": 5.809}, "sites": [["Ti", "4e", 0, 0.25, 0.0791], ["Ti", "8g", 0.25, 0.5452, 0.25], ["Ir", "4e", 0, 0.25, 0.5066], ["N", "4a", 0, 0, 0]], "relaxed_in": "r²SCAN", "before_relaxation": {"source": "a calculated one from the Alexandria database", "space_group": "Imma", "cell": {"a": 5.8, "b": 8.122, "c": 5.839}, "sites": [["Ti", "4e", 0, 0.25, 0.0776], ["Ti", "8g", 0.25, 0.5443, 0.25], ["Ir", "4e", 0, 0.25, 0.5053], ["N", "4a", 0, 0, 0]]}}, "values": {"formation_energy_eV_per_atom": -1.31, "energy_above_hull_meV_per_atom": 0, "cohesive_energy_eV_per_atom": 6.5, "band_gap_eV": 0.0, "states_at_fermi_level_per_eV_per_atom": 0.34, "unenhanced_sommerfeld_coefficient_mJ_per_K2_per_mol_of_atoms": 0.81, "density_g_per_cm3": 8.56, "volume_Å3_per_atom": 13.57, "magnetic_order": "none", "formation_energy_with_spin_orbit_eV_per_atom": -1.311, "band_gap_with_spin_orbit_eV": 0.0, "states_at_fermi_level_with_spin_orbit_per_eV_per_atom": 0.35, "dimensions_of_bonding": 3, "is_polar": false, "nearest_neighbours_Å": {"Ti–N": 2.08, "Ti–Ir": 2.48}, "neighbours": {"Ti1": "2 N at 2.08 Å (154° apart), 3 Ir (1 at 2.48 and 2 at 2.93 Å) and 8 Ti (4 at 2.91 and 4 at 2.96 Å)", "Ti2": "2 N at 2.08 Å (160° apart), 4 Ir (2 at 2.61 and 2 at 3.16 Å) and 9 Ti at 2.89 to 3.32 Å", "Ir": "11 Ti (5 at 2.48 to 2.61 and 6 at 2.93 to 3.16 Å)", "N": "6 Ti at 2.08 Å [NTi₆ octahedron]"}, "lowest_mixture_of_other_formulas": [{"formula": "Ti2Ir", "space_group": "I4/mmm", "share_of_atoms": 0.4, "formation_energy_eV_per_atom": -0.781, "structure_is_by_analogy": true}, {"formula": "Ti6N5", "space_group": "C2/m", "share_of_atoms": 0.367, "formation_energy_eV_per_atom": -1.854, "structure_is_from": "Alexandria"}, {"formula": "Ti4Ir2N", "space_group": "Fd-3m", "share_of_atoms": 0.233, "formation_energy_eV_per_atom": -1.186, "structure_is_by_analogy": true}], "energy_above_that_mixture_meV_per_atom": -41}, "notes_on_the_results": {"notes": ["The relaxed crystal is itself among the listed phases, one from Alexandria.", "No lower state came from starting with parallel spins."]}, "run_times": {"relaxation_and_ground_state": ["The learned potential PET-MAD, first guess at the structure, which DFT may not use (10 atoms): 10 s on 4 vCPUs (AMD EPYC).", "r²SCAN single point, 5 runs (10 atoms): from 6 s (6×6×6 k-mesh, light settings) to 14 s (9×9×9 k-mesh) on 4 vCPUs (AMD EPYC), summing to 49 s.", "r²SCAN relaxation (10 atoms, 300 k-points, 6 steps): 21 s on 4 vCPUs (Intel Xeon 6975P-C).", "r²SCAN single point with band energies (10 atoms, 7×7×7 k-mesh, bands at 244 k-points): 27 s on 4 vCPUs (Intel Xeon 6975P-C).", "r²SCAN single point with density of states (10 atoms, 5×5×5 k-mesh, 10×10×10 k-mesh for the density of states): 15 s on 4 vCPUs (Intel Xeon 6975P-C).", "r²SCAN+SOC single point with density of states (10 atoms, 5×5×5 k-mesh, 10×10×10 k-mesh for the density of states): 19 s on 16 vCPUs (AMD EPYC).", "Together these used 13 vCPU-minutes."]}}